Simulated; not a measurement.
{"formula": "Sr2IrSi3", "space_group": "Fmmm", "property": "surface energy and work function", "of": {"face": "(0 1 0)", "termination": "half a plane of Sr, with IrSi3 at 2.35 Å beneath it as cut"}, "method": {"name": "r²SCAN on a slab", "program": "dft", "known_error": "In our r²SCAN tests, work functions were 0.2 eV too low on average and up to 0.7 (37 faces of 16 crystals), and five elements' mean surface energies within 21% of measurement; compounds' are untested."}, "notes": ["The surface stress is rough: in our test on one face of a metal, it went from 0.8 to 1.9 N/m with the mesh and the thickness.", "The cut leaves half of one plane on each side, and a face that ends in a whole plane can have very different values.", "The cut breaks 34.0 Sr–Si (3.33 to 3.43 Å), 13.6 Sr–Sr (4.12 to 4.13 Å) and 6.8 Sr–Ir (3.36 Å) bonds per nm², for the two new faces together.", "The slab is bare and stoichiometric. A learned potential (PET-OMat) chose its cut and starting positions, from which r²SCAN relaxed it. A reconstruction may have been missed, and no other thickness was tried.", "The values leave out spin–orbit coupling."], "caution": "Some of these results are doubtful; see the notes after them.", "values": {"surface_energy_J_per_m2": 1.12, "work_function_eV": 1.98, "tensile_surface_stress_averaged_over_directions_N_per_m": 0.2, "outer_atoms_move_out_from_slab_middle_A": {"Sr": -0.33}}, "structure": {"cell": {"a": 8.251, "b": 9.47, "c": 14.265}, "sites": [["Sr", "8f", 0.25, 0.25, 0.25], ["Sr", "8h", 0, 0.2453, 0], ["Ir", "8i", 0, 0, 0.1661], ["Si", "8i", 0, 0, 0.3286], ["Si", "16n", 0.2442, 0, 0.0855]], "relaxed_in": "r²SCAN", "starting_structure": "a calculated one from the Alexandria database", "slab": {"atoms": 36, "thickness_A": 14.2, "surface_cell": {"a": 8.24, "b": 8.24, "gamma": 119.9}}}, "ground_state": {"method": "r²SCAN", "program": "dft", "energy_above_hull_meV_per_atom": 54, "magnetic_order": "none"}, "notes_on_the_results": {"notes": ["Those differ slightly, which adds to the error of any difference between the runs, and can by itself fail a check."]}, "run_times": {"this_property": ["The learned potential PET-OMat, first guess at the structure, which DFT may not use (12 atoms): 11 s on 4 vCPUs (AMD EPYC).", "The learned potential PET-OMat, screening and relaxations of candidate slabs, 3 runs (at most 112 atoms): from 38 s (1 face) to 4.5 min (13 faces) on 16 vCPUs (AMD EPYC), summing to 5.8 min.", "r²SCAN relaxation in a fixed cell, 4 runs (cell with vacuum): from 33 s (48 atoms, 20 k-points, 5 steps) to 2.1 min (36 atoms, 25 k-points, 4 steps) on 16 vCPUs, summing to 4.1 min.", "r²SCAN single point, 7 runs: from 18 s (24 atoms, 81 k-points, cell with vacuum) to 61 s (24 atoms, 420 k-points) on 16 vCPUs, summing to 4.1 min.", "r²SCAN single point (36 atoms, 49 k-points, cell with vacuum): 85 s on 16 vCPUs (Intel Xeon).", "Together these used 4.1 vCPU-hours.", "These runs were for 4 cuts of its faces together."]}}